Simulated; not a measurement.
{"series": "Adatoms on Zr(0001)", "what_changes": "the adatom", "about": "These values are gathered from the members' own records, and the series may have further members that aren't given here. A pair of members is compared in the methods that have both. The methods disagree on it if two put it in opposite orders, each by more than any stated margin, and it's otherwise too close to tell if one is within that margin. Signs are counted likewise. A percentage is null where the mean size is within the margin. Agreement between methods doesn't show that they're right.", "quantities": [{"quantity": "barrier for hopping, in the easiest direction, in eV", "methods_and_checks": ["Plane-wave PAW in the DFT code. Sites and paths were searched on a learned potential that was corrected to each member's first method, and were converged in every semilocal one, while any hybrid's values are single points. A barrier for hopping is the highest saddle on the lowest route that was found from the adatom's lowest site to a copy of it, less that site's energy. On flat faces, mostly of metals, r²SCAN+rVV10's barriers have a median error of 26% against 87 measurements, which misses our mark of 20%."], "members": [{"member": "H", "note": "Its own record lists a doubt.", "PBEsol": 0.309, "r²SCAN+rVV10": 0.312, "RPBE": 0.275}, {"member": "N", "note": "Its own record lists a doubt, and the adatom is only metastable on the surface. A rearranged structure has an adsorption energy of -9.21 eV in PBEsol.", "PBEsol": 0.761, "r²SCAN+rVV10": 0.889, "RPBE": 0.941}, {"member": "O", "note": "Its own record lists a doubt.", "PBEsol": 0.83, "r²SCAN+rVV10": 0.838, "RPBE": 0.748}, {"member": "F", "note": "Its own record lists a doubt.", "PBEsol": 0.301, "r²SCAN+rVV10": 0.45, "RPBE": 0.271}, {"member": "Na", "note": "Its own record lists a doubt.", "PBEsol": 0.007, "r²SCAN+rVV10": 0.022, "RPBE": 0.012}, {"member": "Mg", "note": "Its own record lists a doubt.", "PBEsol": 0.064, "r²SCAN+rVV10": 0.036, "RPBE": 0.075}, {"member": "Al", "note": "Its own record lists a doubt.", "PBEsol": 0.098, "r²SCAN+rVV10": 0.157, "RPBE": 0.135}, {"member": "Si", "note": "Its own record lists a doubt.", "PBEsol": 0.185, "r²SCAN+rVV10": 0.089, "RPBE": 0.109}, {"member": "P", "note": "Its own record lists a doubt.", "PBEsol": 0.275, "r²SCAN+rVV10": 0.175, "RPBE": 0.15}, {"member": "S", "note": "Its own record lists a doubt.", "PBEsol": 0.122, "r²SCAN+rVV10": 0.228, "RPBE": 0.17}, {"member": "Cl", "note": "Its own record lists a doubt.", "PBEsol": 0.137, "r²SCAN+rVV10": 0.255, "RPBE": 0.16}, {"member": "Ti", "note": "Its own record lists a doubt.", "PBEsol": 0.055, "r²SCAN+rVV10": 0.045, "RPBE": 0.003}, {"member": "Fe", "note": "Its own record lists a doubt, and the adatom is only metastable on the surface. A rearranged structure has an adsorption energy of -5.99 eV in PBEsol.", "PBEsol": 0.438, "r²SCAN+rVV10": 0.128, "RPBE": 0.231}, {"member": "Co", "note": "Its own record lists a doubt, and the adatom is only metastable on the surface. A rearranged structure has an adsorption energy of -6.38 eV in PBEsol.", "PBEsol": 0.386, "r²SCAN+rVV10": 0.156, "RPBE": 0.312}, {"member": "Ni", "note": "Its own record lists a doubt, and the adatom is only metastable on the surface. A rearranged structure has an adsorption energy of -5.95 eV in PBEsol.", "PBEsol": 0.244, "r²SCAN+rVV10": 0.209, "RPBE": 0.195}, {"member": "Cu", "note": "Its own record lists a doubt.", "PBEsol": 0.049, "r²SCAN+rVV10": 0.058, "RPBE": 0.065}, {"member": "Zn", "note": "Its own record lists a doubt.", "PBEsol": 0.112, "r²SCAN+rVV10": 0.197, "RPBE": 0.123}, {"member": "Ga", "note": "Its own record lists a doubt.", "PBEsol": 0.122, "r²SCAN+rVV10": 0.191, "RPBE": 0.145}, {"member": "Ge", "note": "Its own record lists a doubt.", "PBEsol": 0.131, "r²SCAN+rVV10": 0.114, "RPBE": 0.098}, {"member": "Y", "note": "Its own record lists a doubt.", "PBEsol": 0.019, "r²SCAN+rVV10": 0.111, "RPBE": 0.017}, {"member": "Zr", "note": "Its own record lists a doubt.", "PBEsol": 0.066, "r²SCAN+rVV10": 0.078, "RPBE": 0.028}, {"member": "Nb", "note": "Its own record lists a doubt.", "PBEsol": 0.177, "r²SCAN+rVV10": 0.025, "RPBE": 0.113}, {"member": "Mo", "note": "Its own record lists a doubt.", "PBEsol": 0.416, "r²SCAN+rVV10": 0.158, "RPBE": 0.34}, {"member": "Rh", "note": "Its own record lists a doubt, and the adatom is only metastable on the surface. A rearranged structure has an adsorption energy of -7.76 eV in PBEsol.", "PBEsol": 0.423, "r²SCAN+rVV10": 0.396, "RPBE": 0.351}, {"member": "Pd", "note": "Its own record lists a doubt.", "PBEsol": 0.271, "r²SCAN+rVV10": 0.267, "RPBE": 0.222}, {"member": "Ag", "note": "Its own record lists a doubt.", "PBEsol": 0.051, "r²SCAN+rVV10": 0.065, "RPBE": 0.062}, {"member": "In", "note": "Its own record lists a doubt.", "PBEsol": 0.082, "r²SCAN+rVV10": 0.11, "RPBE": 0.087}, {"member": "Sn", "note": "Its own record lists a doubt.", "PBEsol": 0.052, "r²SCAN+rVV10": 0.128, "RPBE": 0.103}, {"member": "Sb", "note": "Its own record lists a doubt.", "PBEsol": 0.15, "r²SCAN+rVV10": 0.087, "RPBE": 0.074}, {"member": "Ta", "note": "Its own record lists a doubt.", "PBEsol": 0.206, "r²SCAN+rVV10": 0.118, "RPBE": 0.127}, {"member": "W", "note": "Its own record lists a doubt.", "PBEsol": 0.382, "r²SCAN+rVV10": 0.245, "RPBE": 0.324}, {"member": "Re", "note": "Its own record lists a doubt, and the adatom is only metastable on the surface.", "PBEsol": 0.45, "r²SCAN+rVV10": 0.327, "RPBE": 0.376}, {"member": "Os", "note": "Its own record lists a doubt.", "PBEsol": 0.473, "r²SCAN+rVV10": 0.385, "RPBE": 0.402}, {"member": "Ir", "note": "Its own record lists a doubt, and the adatom is only metastable on the surface.", "PBEsol": 0.457, "r²SCAN+rVV10": 0.432, "RPBE": 0.382}, {"member": "Pt", "note": "Its own record lists a doubt.", "PBEsol": 0.335, "r²SCAN+rVV10": 0.34, "RPBE": 0.285}, {"member": "Au", "note": "Its own record lists a doubt.", "PBEsol": 0.124, "r²SCAN+rVV10": 0.148, "RPBE": 0.139}, {"member": "Pb", "note": "Its own record lists a doubt.", "PBEsol": 0.088, "r²SCAN+rVV10": 0.138, "RPBE": 0.103}, {"member": "Bi", "note": "Its own record lists a doubt.", "PBEsol": 0.082, "r²SCAN+rVV10": 0.056, "RPBE": 0.032}], "agreement": {"margin": 0.02, "all methods": {"on_each_member's_sign": {"agree": 35, "disagree": 0, "too_close_to_tell": 3}, "on_each_pair's_order": {"agree": 485, "disagree": 102, "too_close_to_tell": 116}}, "r²SCAN+rVV10 against PBEsol": {"on_each_member's_sign": {"agree": 36, "disagree": 0, "too_close_to_tell": 2}, "on_each_pair's_order": {"agree": 498, "disagree": 99, "too_close_to_tell": 106}, "mean_difference": -0.0202, "mean_absolute_difference_as_percent_of_the_mean_size": 32.1, "mean_absolute_difference_in_changes_between_members_as_percent_of_their_mean_size": 54.2}, "RPBE against PBEsol": {"on_each_member's_sign": {"agree": 35, "disagree": 0, "too_close_to_tell": 3}, "on_each_pair's_order": {"agree": 577, "disagree": 31, "too_close_to_tell": 95}, "mean_difference": -0.0301, "mean_absolute_difference_as_percent_of_the_mean_size": 22.9, "mean_absolute_difference_in_changes_between_members_as_percent_of_their_mean_size": 31.5}}}, {"quantity": "adsorption energy, in eV", "methods_and_checks": ["Plane-wave PAW in the DFT code. Sites and paths were searched on a learned potential that was corrected to each member's first method, and were converged in every semilocal one, while any hybrid's values are single points. An adsorption energy is from the clean slab and the free atom, and is negative where the atom binds. Against 26 measured adsorption energies of metal atoms, nearly all on metals, r²SCAN+rVV10's median error is 26% (0.53 eV; always guessing the measured median gives 15%), and it binds too strongly in 21. That misses our mark of 10%."], "members": [{"member": "H", "note": "Its own record lists a doubt.", "PBEsol": -3.475, "r²SCAN+rVV10": -3.549, "RPBE": -3.236}, {"member": "B", "note": "Its own record lists a doubt, and the adatom is only metastable on the surface. A rearranged structure has an adsorption energy of -7.17 eV in PBEsol.", "PBEsol": -6.122, "r²SCAN+rVV10": -5.414, "RPBE": -5.346}, {"member": "C", "note": "Its own record lists a doubt, and the adatom is only metastable on the surface. A rearranged structure has an adsorption energy of -9.86 eV in PBEsol.", "PBEsol": -8.794, "r²SCAN+rVV10": -8.139, "RPBE": -7.839}, {"member": "N", "note": "Its own record lists a doubt, and the adatom is only metastable on the surface. A rearranged structure has an adsorption energy of -9.21 eV in PBEsol.", "PBEsol": -8.527, "r²SCAN+rVV10": -7.953, "RPBE": -7.751}, {"member": "O", "note": "Its own record lists a doubt.", "PBEsol": -9.369, "r²SCAN+rVV10": -9.037, "RPBE": -8.477}, {"member": "F", "note": "Its own record lists a doubt.", "PBEsol": -6.777, "r²SCAN+rVV10": -6.68, "RPBE": -6.136}, {"member": "Na", "note": "Its own record lists a doubt.", "PBEsol": -1.969, "r²SCAN+rVV10": -1.883, "RPBE": -1.668}, {"member": "Mg", "note": "Its own record lists a doubt.", "PBEsol": -1.983, "r²SCAN+rVV10": -2.032, "RPBE": -1.495}, {"member": "Al", "note": "Its own record lists a doubt.", "PBEsol": -3.747, "r²SCAN+rVV10": -3.715, "RPBE": -3.107}, {"member": "Si", "note": "Its own record lists a doubt.", "PBEsol": -5.443, "r²SCAN+rVV10": -5.171, "RPBE": -4.631}, {"member": "P", "note": "Its own record lists a doubt.", "PBEsol": -6.098, "r²SCAN+rVV10": -5.77, "RPBE": -5.242}, {"member": "S", "note": "Its own record lists a doubt.", "PBEsol": -7.003, "r²SCAN+rVV10": -6.93, "RPBE": -6.276}, {"member": "Cl", "note": "Its own record lists a doubt.", "PBEsol": -5.29, "r²SCAN+rVV10": -5.34, "RPBE": -4.675}, {"member": "Ti", "note": "Its own record lists a doubt.", "PBEsol": -4.588, "r²SCAN+rVV10": -3.796, "RPBE": -3.694}, {"member": "Fe", "note": "Its own record lists a doubt, and the adatom is only metastable on the surface. A rearranged structure has an adsorption energy of -5.99 eV in PBEsol.", "PBEsol": -4.913, "r²SCAN+rVV10": -3.824, "RPBE": -3.61}, {"member": "Co", "note": "Its own record lists a doubt, and the adatom is only metastable on the surface. A rearranged structure has an adsorption energy of -6.38 eV in PBEsol.", "PBEsol": -5.549, "r²SCAN+rVV10": -4.199, "RPBE": -4.242}, {"member": "Ni", "note": "Its own record lists a doubt, and the adatom is only metastable on the surface. A rearranged structure has an adsorption energy of -5.95 eV in PBEsol.", "PBEsol": -5.498, "r²SCAN+rVV10": -4.631, "RPBE": -4.421}, {"member": "Cu", "note": "Its own record lists a doubt.", "PBEsol": -3.83, "r²SCAN+rVV10": -3.754, "RPBE": -3.085}, {"member": "Zn", "note": "Its own record lists a doubt.", "PBEsol": -1.773, "r²SCAN+rVV10": -1.854, "RPBE": -1.137}, {"member": "Ga", "note": "Its own record lists a doubt.", "PBEsol": -3.526, "r²SCAN+rVV10": -3.502, "RPBE": -2.774}, {"member": "Ge", "note": "Its own record lists a doubt.", "PBEsol": -4.998, "r²SCAN+rVV10": -4.859, "RPBE": -4.12}, {"member": "Y", "note": "Its own record lists a doubt.", "PBEsol": -4.671, "r²SCAN+rVV10": -4.435, "RPBE": -3.781}, {"member": "Zr", "note": "Its own record lists a doubt.", "PBEsol": -5.604, "r²SCAN+rVV10": -4.807, "RPBE": -4.522}, {"member": "Nb", "note": "Its own record lists a doubt.", "PBEsol": -5.671, "r²SCAN+rVV10": -4.832, "RPBE": -4.594}, {"member": "Mo", "note": "Its own record lists a doubt.", "PBEsol": -5.189, "r²SCAN+rVV10": -3.79, "RPBE": -3.891}, {"member": "Rh", "note": "Its own record lists a doubt, and the adatom is only metastable on the surface. A rearranged structure has an adsorption energy of -7.76 eV in PBEsol.", "PBEsol": -7.492, "r²SCAN+rVV10": -6.53, "RPBE": -6.152}, {"member": "Pd", "note": "Its own record lists a doubt.", "PBEsol": -5.388, "r²SCAN+rVV10": -5.22, "RPBE": -4.345}, {"member": "Ag", "note": "Its own record lists a doubt.", "PBEsol": -3.251, "r²SCAN+rVV10": -3.159, "RPBE": -2.479}, {"member": "In", "note": "Its own record lists a doubt.", "PBEsol": -3.203, "r²SCAN+rVV10": -3.195, "RPBE": -2.46}, {"member": "Sn", "note": "Its own record lists a doubt.", "PBEsol": -4.414, "r²SCAN+rVV10": -4.396, "RPBE": -3.622}, {"member": "Sb", "note": "Its own record lists a doubt.", "PBEsol": -4.824, "r²SCAN+rVV10": -4.632, "RPBE": -3.93}, {"member": "Ta", "note": "Its own record lists a doubt.", "PBEsol": -6.436, "r²SCAN+rVV10": -5.74, "RPBE": -5.178}, {"member": "W", "note": "Its own record lists a doubt.", "PBEsol": -6.413, "r²SCAN+rVV10": -5.256, "RPBE": -5.094}, {"member": "Re", "note": "Its own record lists a doubt, and the adatom is only metastable on the surface.", "PBEsol": -7.063, "r²SCAN+rVV10": -5.999, "RPBE": -5.615}, {"member": "Os", "note": "Its own record lists a doubt.", "PBEsol": -8.757, "r²SCAN+rVV10": -7.724, "RPBE": -7.292}, {"member": "Ir", "note": "Its own record lists a doubt, and the adatom is only metastable on the surface.", "PBEsol": -9.08, "r²SCAN+rVV10": -8.242, "RPBE": -7.667}, {"member": "Pt", "note": "Its own record lists a doubt.", "PBEsol": -7.866, "r²SCAN+rVV10": -7.53, "RPBE": -6.692}, {"member": "Au", "note": "Its own record lists a doubt.", "PBEsol": -4.695, "r²SCAN+rVV10": -4.661, "RPBE": -3.778}, {"member": "Pb", "note": "Its own record lists a doubt.", "PBEsol": -4.095, "r²SCAN+rVV10": -4.029, "RPBE": -3.326}, {"member": "Bi", "note": "Its own record lists a doubt.", "PBEsol": -4.401, "r²SCAN+rVV10": -4.143, "RPBE": -3.531}], "agreement": {"margin": 0.02, "all methods": {"on_each_member's_sign": {"agree": 40, "disagree": 0}, "on_each_pair's_order": {"agree": 713, "disagree": 63, "too_close_to_tell": 4}}, "r²SCAN+rVV10 against PBEsol": {"on_each_member's_sign": {"agree": 40, "disagree": 0}, "on_each_pair's_order": {"agree": 721, "disagree": 55, "too_close_to_tell": 4}, "mean_difference": 0.436, "mean_absolute_difference_as_percent_of_the_mean_size": 8.2, "mean_absolute_difference_in_changes_between_members_as_percent_of_their_mean_size": 22.5}, "RPBE against PBEsol": {"on_each_member's_sign": {"agree": 40, "disagree": 0}, "on_each_pair's_order": {"agree": 742, "disagree": 32, "too_close_to_tell": 6}, "mean_difference": 0.922, "mean_absolute_difference_as_percent_of_the_mean_size": 16.9, "mean_absolute_difference_in_changes_between_members_as_percent_of_their_mean_size": 15.2}}}, {"quantity": "barrier for exchange with a surface atom, in eV", "methods_and_checks": ["Plane-wave PAW in the DFT code. Sites and paths were searched on a learned potential that was corrected to each member's first method, and were converged in every semilocal one, while any hybrid's values are single points. In an exchange the adatom takes a surface atom's place, and that atom becomes the adatom. On flat faces, mostly of metals, r²SCAN+rVV10's barriers have a median error of 26% against 87 measurements, which misses our mark of 20%."], "members": [{"member": "Si", "note": "Its own record lists a doubt.", "PBEsol": 0.614, "RPBE": 0.697}, {"member": "Nb", "note": "Its own record lists a doubt.", "PBEsol": 0.343, "r²SCAN+rVV10": 0.85, "RPBE": 0.754}, {"member": "Mo", "note": "Its own record lists a doubt.", "PBEsol": 0.321, "r²SCAN+rVV10": 0.481, "RPBE": 0.502}, {"member": "Ta", "note": "Its own record lists a doubt.", "PBEsol": 0.395, "r²SCAN+rVV10": 0.827, "RPBE": 0.735}, {"member": "W", "note": "Its own record lists a doubt.", "PBEsol": 0.321, "r²SCAN+rVV10": 0.45, "RPBE": 0.486}, {"member": "Re", "note": "Its own record lists a doubt, and the adatom is only metastable on the surface.", "PBEsol": 0.425, "r²SCAN+rVV10": 0.538, "RPBE": 0.644}, {"member": "Os", "note": "Its own record lists a doubt.", "PBEsol": 0.632, "r²SCAN+rVV10": 0.791, "RPBE": 0.907}, {"member": "Ir", "note": "Its own record lists a doubt, and the adatom is only metastable on the surface.", "PBEsol": 0.932, "r²SCAN+rVV10": 1.117}], "agreement": {"margin": 0.02, "all methods": {"on_each_member's_sign": {"agree": 8, "disagree": 0}, "on_each_pair's_order": {"agree": 18, "disagree": 7, "too_close_to_tell": 2}}, "RPBE against PBEsol": {"on_each_member's_sign": {"agree": 7, "disagree": 0}, "on_each_pair's_order": {"agree": 14, "disagree": 4, "too_close_to_tell": 3}, "mean_difference": 0.239, "mean_absolute_difference_as_percent_of_the_mean_size": 54.9, "mean_absolute_difference_in_changes_between_members_as_percent_of_their_mean_size": 89.2}, "r²SCAN+rVV10 against PBEsol": {"on_each_member's_sign": {"agree": 7, "disagree": 0}, "on_each_pair's_order": {"agree": 15, "disagree": 5, "too_close_to_tell": 1}, "mean_difference": 0.241, "mean_absolute_difference_as_percent_of_the_mean_size": 50.0, "mean_absolute_difference_in_changes_between_members_as_percent_of_their_mean_size": 71.5}}}]}